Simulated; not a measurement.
{"formula": "HfPd5Pt6", "space_group": "P2/m", "property": "Bader charges", "method": {"name": "r²SCAN, with Bader's analysis of the density", "program": "our DFT code", "known_error": "In our tests on over 100 crystals, our DFT code's and VASP's mean charges of an element differed by 0.01 e in the median, and by about 0.3 e at most, in perchlorates, where our DFT code's match a calculation with all the electrons."}, "notes": ["Sites are numbered by element in the order of the structure's list, and are given only where an element's atoms differ by 0.05 e or more.", "A Bader charge is not an oxidation state: in a salt it's usually smaller, and in an alloy it also counts how the atoms share the space.", "Our own script averages the atoms' charges, and gives any maximum of the density on a bond between two like atoms of a non-metal or metalloid to those atoms.", "Electrons between the atoms, as in an electride, count as an atom's unless the density has a maximum there.", "The values leave out spin–orbit coupling."], "values": {"mean_charges_e": {"Hf": 1.98, "Pd": 0.02, "Pt": -0.35}, "charges_of_unlike_sites_e": {"Pd1": -0.11, "Pd2": 0.01, "Pd3": 0.11, "Pt1": -0.43, "Pt2": -0.31}, "mean_basin_volumes_Å3": {"Hf": 11.3, "Pd": 14.4, "Pt": 17.0}}, "structure": {"cell": {"a": 4.858, "b": 5.575, "c": 6.829, "beta": 91}, "sites": [["Hf", "1a", 0, 0, 0], ["Pd", "1b", 0, 0.5, 0], ["Pd", "2m", 0.3336, 0, 0.3319], ["Pd", "2n", 0.3368, 0.5, 0.3302], ["Pt", "2j", 0.5, 0.2505, 0], ["Pt", "4o", 0.1643, 0.2502, 0.6674]], "relaxed_in": "r²SCAN", "starting_structure": "a calculated one from the Alexandria database"}, "ground_state": {"method": "r²SCAN", "program": "our DFT code", "energy_above_hull_meV_per_atom": 11, "magnetic_order": "none"}, "run_times": {"this_property": ["Our DFT code, r²SCAN single point with Bader charges (12 atoms, 480 k-points): 30 s on 16 vCPUs (AMD EPYC)."]}}